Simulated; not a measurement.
{"formula": "Sr3GaSn3", "space_group": "C2/m", "property": "relaxed structure and formation energy", "method": {"name": "r²SCAN", "program": "dft", "known_error": "On alloys and other crystals with few anions or none in our tests, it missed measured formation enthalpies by 0.05 eV per atom and volumes by 1.5% on average. Its competing phases and elements may have used any of our builds. Put on one zero, their energies agreed within 0.13 meV per atom in nine of ten, but about one magnetic run in fifty ended in another state."}, "notes": ["A learned potential took the relaxation's first steps, and DFT finished it. No distortion of lower symmetry was looked for, except any that an order of spins or orbitals brings, so the crystal may be unstable against one.", "The values with spin–orbit coupling rest on a further run, with no atom moved. All the others leave it out.", "The hull is built from a list of measured and predicted phases of these elements, in the same method. Most of those were relaxed by a learned potential and then loosely by DFT, which in a few left the potential's cell as it was.", "The states at the Fermi level are averaged over about 0.1 eV.", "A label such as Sr1 counts that element's sites, in the structure's order.", "The formation energy is relative to fcc Sr (ferromagnetic in r²SCAN, unlike the real metal; the moments lower that metal by about 8 meV per Sr atom), α-Ga and grey Sn.", "Our list of phases has no other structure of this formula, so none was compared.", "r²SCAN puts grey tin, the reference for Sn, about 0.1 eV per atom too far below white tin, the metal (against the real difference in Mehl et al., arXiv:2010.07168). So a metal's formation energy can be about 0.1 eV too high for each Sn atom, as our fit to measured intermetallics also finds, with a wide scatter. That changes its energy above the hull only where elemental Sn is a competing phase."], "values": {"formation_energy_eV_per_atom": -0.677, "energy_above_hull_meV_per_atom": 49, "cohesive_energy_eV_per_atom": 3.25, "band_gap_eV": 0.0, "states_at_fermi_level_per_eV_per_atom": 0.27, "unenhanced_sommerfeld_coefficient_mJ_per_K2_per_mol_of_atoms": 0.63, "density_g_per_cm3": 5.16, "volume_Å3_per_atom": 31.63, "magnetic_order": "none", "formation_energy_with_spin_orbit_eV_per_atom": -0.679, "band_gap_with_spin_orbit_eV": 0.0, "states_at_fermi_level_with_spin_orbit_per_eV_per_atom": 0.27, "dimensions_of_bonding": 3, "is_polar": false, "nearest_neighbours_Å": {"Ga–Sn": 2.8, "Sn–Sn": 2.95, "Sr–Sn": 3.25, "Sr–Ga": 3.42}, "neighbours": {"Sr1": "4 Ga (2 at 3.42, 1 at 3.70 and 1 at 3.90 Å), 7 Sn at 3.42 to 3.70 Å and 4 Sr (1 at 3.80, 1 at 4.03 and 2 at 4.33 Å)", "Sr2": "7 Sn (4 at 3.44, 1 at 3.47 and 2 at 3.58 Å) and 2 Sr at 3.97 and 4.03 Å", "Sr3": "6 Sn at 3.25 to 3.56 Å, 2 Ga at 3.56 Å and 6 Sr at 3.97 to 4.36 Å", "Ga": "4 Sn (1 at 2.80, 1 at 2.85 and 2 at 2.88 Å) and 6 Sr at 3.42 to 3.90 Å", "Sn1": "3 Ga (1 at 2.80 and 2 at 2.88 Å), 6 Sr at 3.25 to 3.70 Å and 1 Sn at 3.64 Å", "Sn2": "2 Sn at 2.95 and 2.98 Å (101° apart) and 7 Sr at 3.42 to 3.58 Å", "Sn3": "1 Ga at 2.85 Å, 1 Sn at 2.98 Å (Ga–Sn–Sn 106°) and 7 Sr at 3.42 to 3.56 Å"}, "lowest_mixture_of_other_formulas": [{"formula": "SrSn", "space_group": "Cmcm", "share_of_atoms": 0.571, "formation_energy_eV_per_atom": -0.795, "structure_is_from": "the Materials Project"}, {"formula": "SrGaSn", "space_group": "P6_3/mmc", "share_of_atoms": 0.429, "formation_energy_eV_per_atom": -0.635, "structure_is_from": "the Materials Project"}], "energy_above_that_mixture_meV_per_atom": 49}, "structure": {"cell": {"a": 12.114, "b": 4.939, "c": 15.646, "beta": 108.89}, "sites": [["Sr", "4i", 0.0194, 0, 0.3842], ["Sr", "4i", 0.1038, 0, 0.9222], ["Sr", "4i", 0.2295, 0, 0.2305], ["Ga", "4i", 0.2826, 0, 0.6085], ["Sn", "4i", 0.3417, 0, 0.4498], ["Sn", "4i", 0.3906, 0, 0.9231], ["Sn", "4i", 0.4816, 0, 0.7676]], "relaxed_in": "r²SCAN", "before_relaxation": {"source": "a calculated one from the Alexandria database", "space_group": "C2/m", "cell": {"a": 12.158, "b": 4.962, "c": 15.721, "beta": 109}, "sites": [["Sr", "4i", 0.0198, 0, 0.3826], ["Sr", "4i", 0.1047, 0, 0.9227], ["Sr", "4i", 0.2308, 0, 0.2303], ["Ga", "4i", 0.2813, 0, 0.6093], ["Sn", "4i", 0.3483, 0, 0.4516], ["Sn", "4i", 0.389, 0, 0.9233], ["Sn", "4i", 0.4827, 0, 0.7691]]}}, "notes_on_the_results": {"notes": ["No moments survive from a start with parallel spins.", "It has no gap, as the valence and conduction bands overlap, by at least 0.37 eV.", "With spin–orbit coupling it has no gap, as the valence and conduction bands overlap by at least 0.36 eV. Without it there is none, as they overlap by at least 0.37 eV. The two overlaps come from different k-points, so a change in them needn't all be the coupling's."]}, "run_times": {"relaxation_and_ground_state": ["The learned potential PET-MAD, first guess at the structure, which DFT may not use (14 atoms): 14 s on 4 vCPUs (AMD EPYC).", "r²SCAN single point (14 atoms, 25 k-points, spin-polarised): 25 s on 4 vCPUs (AMD EPYC).", "r²SCAN single point, 3 runs (14 atoms): from 9 s (98 k-points, light settings) to 16 s (98 k-points, spin-polarised, light settings) on 16 vCPUs (AMD EPYC), summing to 39 s.", "r²SCAN relaxation (14 atoms, 108 k-points, 7 steps): 28 s on 16 vCPUs (AMD EPYC).", "r²SCAN single point with band energies, 3 runs (14 atoms, 120 k-points): from 17 s (bands at 40 k-points) to 32 s (bands at 168 k-points) on 16 vCPUs (AMD EPYC), summing to 67 s.", "r²SCAN single point with density of states (14 atoms, 54 k-points, 432-point k-mesh for the density of states): 26 s on 16 vCPUs (AMD EPYC).", "r²SCAN+SOC single point with density of states (14 atoms, 54 k-points, 432-point k-mesh for the density of states): 70 s on 16 vCPUs (AMD EPYC).", "r²SCAN+SOC single point with band energies (14 atoms, 54 k-points, bands at 14 k-points): 29 s on 16 vCPUs (AMD EPYC).", "Together these used 72 vCPU-minutes."]}}